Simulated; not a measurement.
{"formula": "Cs2CdI4", "space_group": "Pnma", "property": "relaxed structure and formation energy", "method": {"name": "r²SCAN+rVV10", "program": "our DFT code"}, "notes": ["A learned potential took the relaxation's first steps, and DFT finished it. No distortion of lower symmetry was looked for, except any that an order of spins or orbitals brings, so the crystal may be unstable against one.", "The values with spin–orbit coupling rest on a further run, with no atom moved. All the others leave it out. In our tests on six compounds, our DFT code and VASP differed by 0.01 eV per atom on average in the coupling's effect on the formation energy.", "The hull is built from a list of measured and predicted phases of these elements, in the same method. Most of those were relaxed by a learned potential and then loosely by DFT, which in a few left the potential's cell as it was.", "A label such as Cs1 counts that element's sites, in the structure's order.", "The formation energy is relative to bcc Cs, hcp Cd and solid I₂.", "A real form can lie above another if it is made at high pressure or temperature. DFT can also misrank two forms, as r²SCAN puts rutile above anatase, and hcp Co above bcc.", "The gap of a halide in r²SCAN+rVV10 is typically 25 to 35% too narrow, by our tests.", "With spin–orbit coupling a gap in r²SCAN+rVV10 is usually too narrow, so it needn't be nearer the real one than the gap without."], "caution": "Some of these results are doubtful; see the notes after them.", "structure": {"cell": {"a": 10.863, "b": 8.384, "c": 14.737}, "sites": [["Cs", "4c", 0.0214, 0.25, 0.1656], ["Cs", "4c", 0.3869, 0.25, 0.9192], ["Cd", "4c", 0.2786, 0.25, 0.5763], ["I", "4c", 0.0322, 0.25, 0.9036], ["I", "4c", 0.181, 0.25, 0.4006], ["I", "8d", 0.1713, 0.5152, 0.6567]], "relaxed_in": "r²SCAN+rVV10", "before_relaxation": {"source": "a calculated one from the Materials Project", "space_group": "Pnma", "cell": {"a": 11.006, "b": 8.612, "c": 15.109}, "sites": [["Cs", "4c", 0.0217, 0.25, 0.1691], ["Cs", "4c", 0.3848, 0.25, 0.9235], ["Cd", "4c", 0.2764, 0.25, 0.5753], ["I", "4c", 0.0284, 0.25, 0.9083], ["I", "4c", 0.1831, 0.25, 0.4019], ["I", "8d", 0.1716, 0.5116, 0.6543]]}}, "values": {"formation_energy_eV_per_atom": -1.343, "energy_above_hull_meV_per_atom": 8, "cohesive_energy_eV_per_atom": 2.59, "band_gap_eV": 3.35, "gap_is_direct": true, "least_direct_gap_eV": 3.35, "density_g_per_cm3": 4.38, "volume_Å3_per_atom": 47.93, "magnetic_order": "none", "formation_energy_with_spin_orbit_eV_per_atom": -1.33, "band_gap_with_spin_orbit_eV": 3.15, "least_direct_gap_with_spin_orbit_eV": 3.15, "dimensions_of_bonding": 3, "is_polar": false, "nearest_neighbours_Å": {"Cd–I": 2.77, "Cs–I": 3.82}, "neighbours": {"Cs1": "9 I at 3.82 to 4.35 Å", "Cs2": "8 I at 3.86 to 4.26 Å and 1 Cd at 4.26 Å [3 more I at 5.01 to 5.04 Å]", "Cd": "4 I (1 at 2.77, 2 at 2.78 and 1 at 2.80 Å) [CdI₄ tetrahedron, angles 104 to 118°]", "I1": "1 Cd at 2.77 Å and 4 Cs (2 at 3.86 and 2 at 4.35 Å)", "I2": "1 Cd at 2.80 Å and 5 Cs at 3.82 to 4.26 Å", "I3": "1 Cd at 2.78 Å and 4 Cs at 3.88 to 4.07 Å"}, "lowest_mixture_of_other_formulas": [{"formula": "Cs3CdI5", "space_group": "Pnma", "share_of_atoms": 0.643, "formation_energy_eV_per_atom": -1.452, "structure_is_from": "the Materials Project"}, {"formula": "CsCdI3", "space_group": "P6_3/mmc", "share_of_atoms": 0.357, "formation_energy_eV_per_atom": -1.156, "structure_is_by_analogy": true}], "energy_above_that_mixture_meV_per_atom": 3}, "measured": ["Measured at 453 K: a = 10.915 Å, b = 8.565 Å and c = 14.954 Å (Touchard et al., Revue de Chimie Minerale 24, 414, 1987; COD 1518205). That crystal was hot, and may have another form when cold. The relaxed one has no thermal expansion. The relaxed volume is 4.0% smaller. In the measured cell, the relaxed fractional coordinates put the farthest atom 0.40 Å from its measured place.", "Measured on Cs2CdI4 (P21/m): volume 48.51 Å³/atom (diffraction).", "Measured on Cs2CdI4 (P21/m): volume 48.66 Å³/atom (295 K, diffraction)."], "notes_on_the_results": {"notes": ["The crystal lies 8 meV per atom above another structure of this formula, a measured one (COD 1518204) in space group P2_1/m. That structure has a formation energy of −1.352 eV per atom and 47.4 Å³ per atom, and is listed with 14 atoms in its primitive cell. On its own mesh of k-points, that structure's gap is 3.2 eV in r²SCAN+rVV10.", "The relaxed crystal is itself among the listed phases, one from the Materials Project, and the Materials Project or the COD lists a sample in its space group.", "No moments survive from a start with parallel spins.", "The band gap is direct, at Γ.", "Its band edges weren't searched for again with spin–orbit coupling, so its gap with that may be too wide."], "on_the_method": {"known_error": "On compounds with a large volume per atom in our tests, it missed measured formation enthalpies by 0.06 eV per atom and volumes by 1.7% on average. Its competing phases and elements may have used any of our builds. Put on one zero, their energies agreed within 0.13 meV per atom in nine of ten, but about one magnetic run in fifty ended in another state."}}, "run_times": {"relaxation_and_ground_state": ["The learned potential PET-MAD, first guess at the structure, which DFT may not use (28 atoms): 13 s on 4 vCPUs (Intel Xeon).", "Our DFT code, r²SCAN+rVV10 single point (28 atoms, 8 k-points, spin-polarised): 35 s on 16 vCPUs (Intel Xeon).", "Our DFT code, r²SCAN+rVV10 single point (28 atoms, 8 k-points): 47 s on 4 vCPUs (Intel Xeon).", "Our DFT code, r²SCAN+rVV10 relaxation, 2 runs (28 atoms): 33 s (8 k-points, 6 steps) and 54 s (36 k-points, 2 steps) on 16 vCPUs (Intel Xeon).", "Our DFT code, r²SCAN+rVV10 single point with band energies, 2 runs (28 atoms, 8 k-points): 25 s (bands at 5 k-points) and 1.7 min (bands at 52 k-points) on 16 vCPUs (Intel Xeon).", "Our DFT code, r²SCAN+rVV10+SOC single point with band energies (28 atoms, 8 k-points, bands at 11 k-points): 2.0 min on 16 vCPUs (Intel Xeon).", "Together these used 1.7 vCPU-hours."]}}